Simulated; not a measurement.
{"material": "amorphous Fe₆₇Ta₂₀Co₁₃", "nominal_atomic_percent": {"Co": 13.0, "Fe": 67.0, "Ta": 20.0}, "how_its_cells_were_made": "The learned potential PET-OMat-S 1.0 cooled 4 melts of about 100 atoms (starting temperature 1800 to 2000 K) at 14 to 45 K/ps, with its pressure corrected to DFT's, to 45% of their starting temperature, and then to 300 K in a few ps. VASP, in r²SCAN at one k-point, with collinear spin from a ferromagnetic start, then relaxed each glass's atoms and volume at 0 K. So fast a quench leaves more disorder than a real glass has, and the composition may really crystallise or unmix.", "cell": "Number 4 of 4. One cell's values scatter about the glass's.", "atoms_in_the_cell": {"Co": 13, "Fe": 69, "Ta": 21}, "structure": {"method": "A learned potential's quench, relaxed in r²SCAN by VASP.", "cubic_cell_side_angstrom": 11.022, "positions_angstrom": {"Co": [[5.54, 3.29, 2.96], [8.47, 9.43, 1.14], [9.11, 2.64, 8.3], [3.64, 7.16, 7.53], [7.52, 6.51, 3.79], [2.93, 0.68, 9.57], [4.37, 2.34, 5.43], [10.5, 8.4, 9.02], [7.73, 0.07, 2.93], [4.87, 10.72, 0.09], [10.1, 9.49, 2.91], [0.9, 0.32, 0.04], [9.4, 3.07, 0.36]], "Fe": [[11.0, 6.19, 5.54], [0.48, 1.44, 3.86], [9.03, 4.97, 9.78], [3.51, 2.63, 7.67], [3.71, 4.37, 4.45], [7.87, 0.6, 8.97], [10.41, 1.95, 6.32], [5.04, 5.0, 0.62], [7.72, 8.82, 3.45], [10.51, 5.42, 1.01], [10.12, 1.4, 10.03], [6.66, 5.92, 10.21], [6.89, 7.34, 1.41], [6.73, 9.51, 10.18], [0.81, 9.28, 4.57], [6.15, 9.65, 1.73], [5.48, 0.97, 2.21], [7.38, 0.56, 0.35], [7.07, 9.93, 5.49], [1.37, 10.53, 2.37], [5.38, 2.5, 0.53], [9.43, 7.83, 4.85], [10.83, 8.82, 6.7], [7.94, 4.02, 3.83], [3.77, 10.1, 2.22], [0.21, 3.88, 10.04], [0.01, 6.28, 9.75], [4.31, 6.16, 9.5], [5.05, 6.54, 5.34], [5.26, 0.46, 6.49], [3.16, 1.11, 0.86], [5.37, 8.06, 3.47], [0.97, 6.96, 7.58], [2.16, 7.72, 9.7], [9.1, 1.82, 4.18], [1.99, 2.17, 5.64], [10.36, 4.61, 7.62], [6.16, 2.71, 7.28], [8.29, 3.29, 6.21], [3.42, 3.94, 1.94], [9.79, 5.6, 3.47], [7.1, 7.61, 6.07], [6.33, 7.65, 8.52], [7.64, 2.36, 2.0], [9.39, 10.16, 10.17], [2.65, 9.76, 0.01], [5.58, 5.59, 2.95], [6.09, 4.34, 5.28], [1.42, 4.31, 6.25], [2.87, 10.87, 4.85], [9.98, 3.35, 2.57], [0.87, 0.04, 6.25], [7.94, 0.91, 6.71], [9.32, 6.84, 7.59], [2.48, 8.12, 1.6], [10.35, 3.82, 4.98], [9.22, 7.37, 2.01], [5.1, 3.92, 9.14], [8.51, 9.19, 7.58], [2.33, 8.99, 6.68], [3.07, 8.61, 3.99], [4.72, 8.93, 6.05], [6.34, 9.93, 7.77], [5.24, 10.47, 4.07], [8.6, 5.57, 5.7], [3.06, 0.27, 7.25], [3.31, 6.29, 2.89], [4.27, 4.76, 6.91], [10.01, 0.07, 7.84]], "Ta": [[7.9, 5.01, 1.38], [3.15, 1.81, 3.24], [0.15, 8.77, 0.51], [8.57, 7.49, 10.29], [4.61, 7.77, 0.45], [1.17, 10.1, 8.84], [5.34, 1.09, 9.14], [2.46, 6.57, 5.38], [9.89, 0.66, 1.71], [7.31, 3.1, 10.07], [0.66, 7.25, 3.02], [3.07, 3.19, 10.39], [1.3, 4.38, 3.44], [6.99, 5.21, 7.76], [2.05, 5.75, 0.54], [4.15, 9.29, 8.85], [2.13, 5.03, 8.58], [0.99, 2.59, 1.14], [6.65, 1.71, 4.61], [9.54, 10.57, 5.13], [1.02, 2.09, 8.34]]}}, "density": {"method": "The volume that VASP's r²SCAN gave after the learned potential's quench.", "known_error": "Against 31 measured amorphous metals it was 3% high on average, and its root-mean-square error in a change was 9%.", "g_per_cm3": 10.4}}